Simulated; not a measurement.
{"formula": "K2Na2CeS4", "space_group": "C2/m", "property": "spin–orbit splittings at the band edges", "method": {"name": "r²SCAN with spin–orbit coupling", "program": "dft", "known_error": "In our tests on 11 semiconductors with no atom heavier than tellurium, r²SCAN's split-off energies were typically 5% under the measured ones (in Carrier and Wei, arXiv:cond-mat/0403409), while its gaps are usually too narrow, and its spin splittings have had only one test against measurement (Sakano et al., arXiv:1205.3005)."}, "notes": ["The bands, and so the gap, were made self-consistent with spin–orbit coupling, with no atom moved.", "The crystal has an inversion, which with time reversal keeps every level twofold, so no band's spins are split.", "Coordinates of k are in the reciprocal axes of the conventional cell.", "The remaining notes are on the crystal's structure and ground state.", "r²SCAN leaves the 4f electron of trivalent Ce at the Fermi level, which can make an insulator a metal. A partly filled 4f shell has several states in r²SCAN, and a calculation can end in one that is up to 0.1 eV per atom above the lowest.", "The gap in r²SCAN+rVV10 is typically 20 to 30% too narrow, by our tests."], "caution": "The crystal's structure or ground state is in some doubt; see the notes after the results.", "structure": {"cell": {"a": 14.642, "b": 4.261, "c": 10.433, "beta": 127.14}, "sites": [["K", "4i", 0.1773, 0, 0.7943], ["Na", "4i", 0.3518, 0, 0.6195], ["Ce", "2a", 0, 0, 0], ["S", "4i", 0.2107, 0, 0.2875], ["S", "4i", 0.4329, 0, 0.1015]], "relaxed_in": "r²SCAN+rVV10", "starting_structure": "a calculated one from the Alexandria database"}, "values": {"r²SCAN_gap_without_the_coupling_eV": 1.29, "r²SCAN_gap_with_the_coupling_eV": 1.15, "valence_top_at": "near k = (0.33, 0, 0.33)", "conduction_bottom_at": "near k = (0, 0.5, 0.5)", "valence_spin_splitting_meV": 0, "valence_spin_splitting_coefficient_α_eV_Å": 0, "conduction_spin_splitting_meV": 0, "conduction_spin_splitting_coefficient_α_eV_Å": 0}, "ground_state": {"method": "r²SCAN+rVV10", "program": "dft", "energy_above_hull_meV_per_atom": 54, "magnetic_order": "none"}, "notes_on_the_results": {"notes": ["Without the coupling, neither edge is a threefold level that lies clear of the other bands, so no split-off energy is given.", "The remaining notes are on the crystal's structure and ground state.", "Its Ce comes out tetravalent, with no moment, which is doubtful in a compound without N, O, F or Cl: in our tests Ce was trivalent in all 30 such compounds that had a gap and a measured structure, though most of their formulas ask for that. So the real crystal, if it exists, may have moments on Ce, and then a narrower gap or none, whatever the method's usual error."]}, "run_times": {"this_property": ["r²SCAN single point, 2 runs (9 atoms): 5 s (40 k-points) and 11 s (160 k-points) on 4 vCPUs (AMD EPYC).", "r²SCAN single point with band energies (9 atoms, 40 k-points, bands at 100 k-points): 7 s on 16 vCPUs (Intel Xeon).", "r²SCAN single point with band energies (9 atoms, 40 k-points, bands at 71 k-points): 12 s on 4 vCPUs (AMD EPYC).", "r²SCAN+SOC single point with band energies (9 atoms, 40 k-points, with a search for the band edges over many further k-points): 21 s on 16 vCPUs (Intel Xeon).", "Together these used 9.3 vCPU-minutes."]}}